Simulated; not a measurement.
{"formula": "LaAlO3", "space_group": "R-3c", "property": "the elastic constants, and the bulk, shear and Young's moduli, in a hybrid", "method": {"name": "small strains in a hybrid, starting from the crystal as relaxed in r²SCANh", "program": "dft", "run_in": "r²SCANh", "as_run": ["The DFT code strained the relaxed crystal in r²SCANh. Its stresses are corrected for a coarse k-mesh by runs of r²SCAN."], "in_general": "The crystal is strained slightly along each independent direction, in the hybrid that relaxed it and its own magnetic order. Each cell's atoms are relaxed on a coarse k-mesh, and r²SCAN's change of stress on a fine one corrects for that, except in a magnetic or correlated insulator, or where a strain nearly closes r²SCAN's gap. The moduli are Hill's means at 0 K. The DFT code relaxes the crystal and each strained cell's atoms, and gives the stresses. Our own scripts combine them and fit the constants."}, "notes": ["The DFT code strained the relaxed crystal in r²SCANh. Its stresses are corrected for a coarse k-mesh by runs of r²SCAN."], "structure": {"cell": {"a": 5.357, "c": 13.079}, "sites": [["La", "6a", 0, 0, 0.25], ["Al", "6b", 0, 0, 0], ["O", "18e", 0.4705, 0, 0.25]], "relaxed_in": "r²SCANh", "starting_structure": "a measured one from the Crystallography Open Database"}, "values": {"bulk_modulus_in_GPa": 206, "shear_modulus_in_GPa": 113, "Young's_modulus_in_GPa": 286}, "notes_on_the_results": {"notes": ["Elastic constants in GPa (atoms relaxed under strains of about 1%, x along a and y in the plane of a and b): C₁₁ = 363, C₁₂ = 142, C₁₃ = 106, C₃₃ = 416, C₄₄ = 126, C₁₄ = 54.8.", "A polycrystal, by Hill's mean: bulk modulus 206 GPa, shear modulus 113 GPa, Young's modulus 286 GPa, Poisson's ratio 0.27.", "Held at r²SCANh's lattice and not its own, and with its atoms relaxed, r²SCAN gives a bulk modulus of 206 GPa and a shear modulus of 113 GPa."]}, "run_times": {"this_calculation": ["r²SCAN relaxation in a fixed cell for the elastic constants (10 atoms, 6×6×6 k-mesh, 3 steps): 7 s on 4 vCPUs (AMD EPYC).", "r²SCAN relaxation in a fixed cell for the elastic constants, 4 runs (10 atoms, 6×6×6 k-mesh): from 9 s (7 steps) to 29 s (10 steps) on 16 vCPUs, summing to 59 s.", "r²SCANh relaxation in a fixed cell for the elastic constants, 4 runs (10 atoms, 3×3×3 k-mesh): from 6 s (3 steps) to 17 s (4 steps) on 16 vCPUs, summing to 38 s.", "r²SCAN single point for the elastic constants, 8 runs (10 atoms): from 3 s (3×3×3 k-mesh) to 5 s (6×6×6 k-mesh) on 4 vCPUs (AMD EPYC), summing to 30 s.", "Together these used 28 vCPU-minutes."]}}